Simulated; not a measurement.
{"formula": "Ti10CoAs5", "space_group": "I422", "property": "altermagnetism and spin splitting", "method": {"name": "r²SCAN", "program": "dft", "known_error": "Its classing of a given order agreed with a second analysis for all 137 antiferromagnets in our tests, so it is as sure as the calculated order and structure."}, "notes": ["The remaining notes are on the crystal's structure and ground state.", "r²SCAN puts the magnetic metals Cr, Fe and Co too low in energy beside many of their compounds, so one that has been made can seem unstable, most of all where that element is among its competing phases.", "r²SCAN can give a metal moments that are too large, or that the real one lacks, and can choose the wrong order."], "caution": "The crystal's structure or ground state is in some doubt; see the notes after the results.", "values": {"is_altermagnet": false, "largest_spin_moment_within_a_sphere_μB": 1.19}, "structure": {"cell": {"a": 9.885, "c": 5.032}, "sites": [["Ti", "4c", 0, 0.5, 0], ["Ti", "16k", 0.0777, 0.2165, 0.7534], ["Co", "2a", 0, 0, 0], ["As", "2b", 0, 0, 0.5], ["As", "8j", 0.3387, 0.8387, 0.25]], "relaxed_in": "r²SCAN", "starting_structure": "a calculated one, made by putting other elements into a structure from the Materials Project or the Crystallography Open Database and relaxing it with the learned potential PET-OMat"}, "ground_state": {"method": "r²SCAN", "program": "dft", "energy_above_hull_meV_per_atom": 29, "magnetic_order": "antiferromagnetic"}, "notes_on_the_results": {"notes": ["In the calculated order, spins are opposed in all of the Co–Co pairs at 5.03 Å. The real crystal's pattern can be another.", "It isn't an altermagnet, since a translation takes one spin's atoms to the other's, which makes the two spins' bands the same at every k-point. None of the orders that were searched is one.", "The remaining notes are on the crystal's structure and ground state.", "A non-collinear magnetic order, of which none was calculated, is likely to be lower."]}}